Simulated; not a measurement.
{"formula": "Sr3Ni4Ir2As6", "space_group": "Immm", "property": "optical response and colour of a metal", "method": {"name": "r²SCAN", "program": "dft", "known_error": "In our tests on 21 metals, its reflectance near 633 nm missed the measured one by 4 percentage points in the median, but by 19 to 28 in copper, TiN and AuAl₂, and in an earlier test by 38 in VN."}, "notes": ["The spectrum is that of independent particles, without local fields or spin–orbit coupling. The free electrons' damping isn't calculated, but taken as 0.1 eV. The transitions between bands are smeared by 0.1 eV, and their lifetimes, which would smooth peaks and dips, are left out.", "A reflectance is a flat surface's at normal incidence, and the colour is that of its mirror reflection in daylight. They and ε are means over polarisations. The film is free-standing and has that mean ε, and the sunlight is AM1.5G. The sphere is far smaller than the wavelength, and a value for a range is a mean over photon energy.", "The lowest plasmon is taken as the first energy at which ε₁ rises through zero with an ε₂ under 2, or under 5 if that zero is sharp. The strongest peak of energy loss can lie far higher. Over 8 eV ε₁ often grazes zero, so the plasmon can be many eV wide, and another zero could have counted. Its energy hasn't been tested against measurement."], "values": {"unscreened_plasma_energy_of_free_electrons_eV": 3.47, "least_unscreened_plasma_energy_over_polarisations_eV": 2.77, "polarisation_of_plasmon_and_onset": "along a", "lowest_plasmon_eV": 15.46, "interband_onset_eV": null, "reflectance_percent": {"450 nm": 34, "550 nm": 44, "633 nm": 48, "650 nm": 49}, "permittivity_at_633_nm": {"ε1": -0.7, "ε2": 12}, "interband_ε2": {"0.5 eV": 44, "0.75 eV": 38, "1 eV": 24, "1.25 eV": 17, "1.5 eV": 14, "2 eV": 11, "3 eV": 7.2, "5 eV": 7.8}, "plasmonic_quality_−ε1/ε2_at_633_nm": 0.06, "colour_CIELAB": {"L*": 72, "a*": 0, "b*": 11, "C*": 11}, "sunlight_absorbed_by_an_opaque_piece_percent": 48, "daylight_through_a_10_nm_film_percent": 39, "width_of_hyperbolic_range_eV": 0.0, "absorption_of_a_small_sphere_in_water_um2_per_um3": {"400 to 700 nm": 23, "700 to 1350 nm": 8.5}, "mean_interband_ε2_from_800_to_2500_nm": 27}, "structure": {"cell": {"a": 4.119, "b": 11.144, "c": 12.488}, "sites": [["Sr", "2a", 0, 0, 0], ["Sr", "4i", 0, 0, 0.3292], ["Ni", "8l", 0, 0.2444, 0.1505], ["Ir", "4h", 0, 0.2546, 0.5], ["As", "4g", 0, 0.3618, 0], ["As", "8l", 0, 0.3477, 0.3198]], "relaxed_in": "r²SCAN", "starting_structure": "a calculated one, made by putting other elements into a structure from the Materials Project or the Crystallography Open Database and relaxing it with the learned potential PET-OMat"}, "ground_state": {"method": "r²SCAN", "program": "dft", "energy_above_hull_meV_per_atom": 30, "magnetic_order": "none"}, "notes_on_the_results": {"notes": ["The free electrons' plasma energy is 3.47 eV (4.6 along a, 2.8 along b and 2.8 along c). The plasmon is given for light polarised along a, where the crystal conducts best. That polarisation's ε₁ first rises through zero at 1.26 eV, but with an ε₂ of 14 that is too damped to count as a plasmon. The lowest zero that is sharp, or has little loss, is the plasmon at 15.46 eV.", "Up to 8 eV, the mean ε₂ of the transitions between bands has local peaks of 7.9 at 4.9 eV and 6.8 at 7.4 eV. For light polarised along a, the ε₂ of the transitions between bands is already over 1 at 0.3 eV, the lowest energy that is looked at, so no onset is given. A clear window, in which it stays under 1 just above the plasmon, is looked for only where the plasmon lies under 5 eV.", "At 633 nm, by axis, ε is 1.1 + 17i along a, −3.3 + 6.4i along b and 0.11 + 12i along c. Depending on the polarisation, it reflects 50% along a, 49% along b and 45% along c, a contrast of 5 points.", "The absorption of a small sphere of it in water has no strong, clear peak between 0.5 and 5 eV, but rises to 52 μm² per μm³ by 5 eV. The sphere's plasmon needs ε₁ near −3.5 and a small ε₂.", "From 1.26 eV to 3.18 eV, ε₁ is negative for one polarisation and positive for another, and that is the widest of several such stretches. But to count as hyperbolic it has to be larger in size than ε₂ in both, and no such range is 0.05 eV wide. Within that stretch it comes nearest at 1.56 eV, where ε is 4.8 + 16i along a, −8.5 + 10i along b and −2.1 + 16i along c."]}, "run_times": {"this_property": ["r²SCAN single point with independent-particle optics (15 atoms, 216 k-points, 108-point k-mesh for the optics, 245 bands, k·p interpolation between the k-points): 4.5 min on 4 vCPUs (Intel Xeon)."]}}